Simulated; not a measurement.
{"material": "amorphous Al₀.₉Hf₀.₁O₁.₅₅ on monolayer MoS₂", "family": "amorphous insulators on monolayer channels", "design": {"channel": "MoS2", "host": "Al", "guest": "Hf", "share": 0.1, "nitrogen": 0}, "what": "one cell of amorphous Al₀.₉Hf₀.₁O₁.₅₅", "formula": "Al42Hf5O73", "method": "Quenched from the melt with the learned potential PET-MAD, which also gave the vibrations, and relaxed with its cell in r²SCAN (our DFT code). The gap with vibrations is from one snapshot, so its difference from the gap at rest is noisy. A gap is at Γ. It passes over one filled level for every 20 anions, and up to as many empty ones that are spread over fewer than ten atoms. Our DFT code is version 0.2.0, and VASP is version 6.6.1, in our patched build r10. PET-MAD gives forces in two ways, as the gradient of its energy and by a quicker direct prediction, which needn't agree with it. This cell was quenched with the gradient, and the glasses in the method's own check against measurements with the direct forces. The optical permittivity is from r²SCAN in VASP.", "check_against_measurements": {"summary": "This method failed its check, against 20 barriers for holes by photoemission on MoS₂ and WS₂ of one or more layers. A change of insulator was 1.31 eV off (root mean square), where 0.5 was allowed and predicting no change gives 1.28. The values were 1.0 eV off, and the worst, one each of TiO₂ and ZnO, 2.5 eV. Three changes of channel on silica were 0.95 eV off, against 0.57. Six conduction edges by internal photoemission were from 0.4 eV too low to 1.4 eV too high. These figures are from before hydrogen was tethered to the anions in the melt. The channel's gap, which the barrier for electrons subtracts, is unchecked, as are the density, the permittivity and the bonds.", "properties": {}}, "caveats": ["By our own rule, a cell is partly crystallised if its cations' strongest Bragg peak is over half a perfect crystal's. Glassy ones have 0.15 to 0.4 of it, and some lie between.", "The hybrid's gaps of these glasses can miss those of real films by about 2 eV either way. Silica's is 9.9 eV against a measured 8.9 (Afanas'ev and Stesmans, 2000)."], "quench_ps": 13.8, "partly_crystallised": false, "density_g_cm3": 3.778, "optical_permittivity_zz": 2.839, "gap_ev": {"r2scan": 4.468, "hse06": 5.548, "dielectric_dependent_pbe0": 7.306, "dielectric_dependent_pbe0_with_vibrations": 7.082}, "cations": {"Al": {"anions_around": 4.643, "median_bond_angstrom": 1.814}, "Hf": {"anions_around": 6.0, "median_bond_angstrom": 2.095}}, "largest_force_left_ev_angstrom": 0.03, "structure_from_learned_potential": {"lattice_angstrom": [[11.252, 0.0, 0.0], [0.0, 11.252, 0.0], [0.0, 0.0, 11.252]], "sites_fractional": [["O", 0.6836, 0.7513, 0.5602], ["O", 0.6959, 0.6249, 0.3364], ["O", 0.7918, 0.0239, 0.7231], ["O", 0.537, 0.7798, 0.9296], ["O", 0.7292, 0.7369, 0.088], ["O", 0.884, 0.6071, 0.2112], ["O", 0.2987, 0.7966, 0.1056], ["Al", 0.0961, 0.1277, 0.059], ["O", 0.4011, 0.5768, 0.9779], ["O", 0.6576, 0.2975, 0.9969], ["O", 0.6339, 0.5178, 0.5584], ["O", 0.6777, 0.9987, 0.3272], ["O", 0.8429, 0.4006, 0.5884], ["O", 0.4602, 0.846, 0.692], ["Al", 0.201, 0.9212, 0.52], ["O", 0.8703, 0.612, 0.6805], ["Al", 0.6645, 0.8752, 0.4506], ["Al", 0.8429, 0.6832, 0.3471], ["Hf", 0.8571, 0.2479, 0.4932], ["Hf", 0.3337, 0.9791, 0.0588], ["O", 0.2178, 0.4571, 0.8711], ["Al", 0.8347, 0.9822, 0.3444], ["Al", 0.5106, 0.2471, 0.0089], ["Al", 0.7054, 0.3512, 0.1392], ["Al", 0.875, 0.034, 0.8686], ["Hf", 0.2411, 0.2843, 0.9243], ["Al", 0.0067, 0.3507, 0.1062], ["O", 0.9762, 0.4124, 0.8121], ["O", 0.9566, 0.1936, 0.6527], ["Al", 0.1031, 0.1819, 0.5853], ["Al", 0.3135, 0.68, 0.4714], ["Al", 0.8604, 0.5232, 0.8103], ["O", 0.2408, 0.3429, 0.3436], ["O", 0.0427, 0.2761, 0.4659], ["Hf", 0.2197, 0.4176, 0.5412], ["Hf", 0.5486, 0.0932, 0.2421], ["Al", 0.9324, 0.001, 0.6295], ["O", 0.3287, 0.4819, 0.6656], ["O", 0.4508, 0.9364, 0.2041], ["O", 0.5484, 0.7921, 0.3891], ["Al", 0.7322, 0.2794, 0.8652], ["O", 0.4492, 0.6122, 0.5046], ["Al", 0.9368, 0.5212, 0.57], ["O", 0.0353, 0.2112, 0.1847], ["O", 0.3246, 0.745, 0.331], ["Al", 0.6897, 0.3904, 0.6331], ["O", 0.0667, 0.4912, 0.057], ["O", 0.4164, 0.2681, 0.8788], ["O", 0.1751, 0.01, 0.1428], ["Al", 0.4568, 0.7895, 0.262], ["Al", 0.9894, 0.2557, 0.8007], ["O", 0.0079, 0.0048, 0.7825], ["Al", 0.1565, 0.0473, 0.7986], ["Al", 0.2019, 0.775, 0.2359], ["O", 0.0871, 0.0264, 0.5564], ["O", 0.2225, 0.5576, 0.4299], ["O", 0.2457, 0.9641, 0.7047], ["O", 0.0091, 0.7916, 0.0912], ["Al", 0.9243, 0.917, 0.0782], ["O", 0.2548, 0.2325, 0.5505], ["O", 0.9793, 0.0411, 0.0028], ["Al", 0.6636, 0.0955, 0.6615], ["Al", 0.1007, 0.2671, 0.3195], ["O", 0.1686, 0.1219, 0.3497], ["O", 0.4108, 0.191, 0.3124], ["O", 0.4759, 0.1059, 0.0657], ["O", 0.7386, 0.4203, 0.7939], ["Al", 0.3053, 0.1473, 0.4243], ["Al", 0.3452, 0.5532, 0.8217], ["O", 0.9415, 0.9829, 0.2323], ["O", 0.652, 0.2242, 0.212], ["O", 0.506, 0.6687, 0.1758], ["O", 0.8573, 0.3872, 0.1325], ["O", 0.4565, 0.3517, 0.1079], ["Al", 0.3419, 0.323, 0.215], ["O", 0.9205, 0.5721, 0.4246], ["O", 0.1451, 0.8782, 0.3543], ["Al", 0.6969, 0.8033, 0.9553], ["O", 0.7996, 0.9259, 0.9682], ["Al", 0.4935, 0.2386, 0.7452], ["O", 0.1254, 0.6422, 0.2183], ["O", 0.2486, 0.2608, 0.0985], ["Al", 0.6032, 0.647, 0.4665], ["O", 0.0788, 0.4752, 0.6097], ["O", 0.6997, 0.2308, 0.5826], ["O", 0.813, 0.8313, 0.3803], ["Al", 0.4559, 0.9766, 0.5979], ["O", 0.493, 0.6032, 0.7565], ["Al", 0.0679, 0.5037, 0.9023], ["O", 0.8248, 0.3444, 0.3537], ["O", 0.1463, 0.2083, 0.7601], ["Al", 0.1908, 0.5115, 0.279], ["O", 0.3425, 0.8924, 0.909], ["Al", 0.3775, 0.7395, 0.9705], ["O", 0.8612, 0.1969, 0.8729], ["O", 0.3297, 0.488, 0.2083], ["O", 0.3419, 0.0022, 0.4858], ["O", 0.6302, 0.1834, 0.7997], ["O", 0.9119, 0.8485, 0.6133], ["O", 0.9456, 0.6076, 0.9169], ["O", 0.4757, 0.1121, 0.6653], ["Al", 0.8044, 0.7558, 0.6642], ["Al", 0.5553, 0.7456, 0.7734], ["Al", 0.4592, 0.5188, 0.1164], ["Al", 0.8986, 0.4638, 0.2892], ["O", 0.7133, 0.7588, 0.798], ["Al", 0.3088, 0.8288, 0.7447], ["O", 0.0515, 0.4182, 0.2662], ["O", 0.2175, 0.0926, 0.9403], ["Al", 0.4865, 0.5135, 0.6268], ["O", 0.0596, 0.2689, 0.9681], ["O", 0.61, 0.9821, 0.5544], ["O", 0.53, 0.3674, 0.6725], ["Al", 0.6629, 0.6347, 0.1801], ["Al", 0.0001, 0.6373, 0.1039], ["O", 0.2861, 0.6989, 0.8303], ["O", 0.2558, 0.7815, 0.5768], ["Al", 0.0957, 0.0044, 0.2782], ["O", 0.8692, 0.0637, 0.472], ["O", 0.6274, 0.4889, 0.1397]]}, "structure_after_r2scan": {"lattice_angstrom": [[11.308, -0.021, -0.379], [-0.021, 11.311, -0.121], [-0.379, -0.121, 10.988]], "sites_fractional": [["O", 0.6866, 0.7513, 0.5569], ["O", 0.6966, 0.6238, 0.3335], ["O", 0.7916, 0.0285, 0.7186], ["O", 0.5412, 0.7812, 0.9307], ["O", 0.7269, 0.7298, 0.0932], ["O", 0.8946, 0.611, 0.2085], ["O", 0.3017, 0.7938, 0.1047], ["Al", 0.1068, 0.1328, 0.0651], ["O", 0.4043, 0.5749, 0.9747], ["O", 0.662, 0.2986, 0.0024], ["O", 0.6303, 0.5158, 0.5534], ["O", 0.6791, 0.9983, 0.3135], ["O", 0.8385, 0.4037, 0.5791], ["O", 0.4619, 0.8491, 0.6909], ["Al", 0.1949, 0.9219, 0.5273], ["O", 0.8719, 0.614, 0.6879], ["Al", 0.6664, 0.8705, 0.4436], ["Al", 0.8427, 0.6835, 0.3425], ["Hf", 0.852, 0.2531, 0.4823], ["Hf", 0.3284, 0.976, 0.0601], ["O", 0.2278, 0.4496, 0.8733], ["Al", 0.8339, 0.979, 0.339], ["Al", 0.5223, 0.2406, 0.0273], ["Al", 0.7121, 0.3523, 0.1598], ["Al", 0.8788, 0.0387, 0.8693], ["Hf", 0.2639, 0.2839, 0.9445], ["Al", 0.0039, 0.3478, 0.099], ["O", 0.979, 0.4137, 0.8134], ["O", 0.9529, 0.2013, 0.648], ["Al", 0.1005, 0.185, 0.5882], ["Al", 0.3096, 0.6829, 0.47], ["Al", 0.8666, 0.5244, 0.8172], ["O", 0.2389, 0.3464, 0.3502], ["O", 0.0374, 0.2806, 0.4636], ["Hf", 0.2107, 0.4187, 0.5413], ["Hf", 0.5386, 0.0915, 0.2523], ["Al", 0.9289, 0.005, 0.6267], ["O", 0.3327, 0.481, 0.6633], ["O", 0.4405, 0.9403, 0.2166], ["O", 0.5467, 0.7876, 0.3799], ["Al", 0.738, 0.2853, 0.8729], ["O", 0.4483, 0.6175, 0.5027], ["Al", 0.9351, 0.524, 0.5749], ["O", 0.0259, 0.2121, 0.182], ["O", 0.3137, 0.7499, 0.3297], ["Al", 0.6882, 0.3892, 0.6289], ["O", 0.0791, 0.4798, 0.0617], ["O", 0.4233, 0.249, 0.8762], ["O", 0.1748, 0.0037, 0.1501], ["Al", 0.4387, 0.7873, 0.2553], ["Al", 0.9948, 0.2556, 0.8047], ["O", 0.0078, 0.0159, 0.7821], ["Al", 0.158, 0.0513, 0.7969], ["Al", 0.185, 0.7808, 0.2252], ["O", 0.0806, 0.0301, 0.5542], ["O", 0.2185, 0.5586, 0.4332], ["O", 0.239, 0.9615, 0.7045], ["O", 0.03, 0.7958, 0.1076], ["Al", 0.9387, 0.9188, 0.0792], ["O", 0.2525, 0.2352, 0.5586], ["O", 0.9883, 0.0408, 0.0041], ["Al", 0.6645, 0.1019, 0.6511], ["Al", 0.0995, 0.2683, 0.3193], ["O", 0.1671, 0.1269, 0.3547], ["O", 0.409, 0.1937, 0.3285], ["O", 0.4708, 0.0994, 0.0704], ["O", 0.7447, 0.4226, 0.7954], ["Al", 0.306, 0.1468, 0.4377], ["Al", 0.3488, 0.5513, 0.8169], ["O", 0.9408, 0.9852, 0.2332], ["O", 0.6149, 0.2352, 0.2002], ["O", 0.4955, 0.6681, 0.1697], ["O", 0.8575, 0.3942, 0.1169], ["O", 0.4209, 0.3456, 0.0818], ["Al", 0.3403, 0.317, 0.2276], ["O", 0.918, 0.5715, 0.4257], ["O", 0.1366, 0.8777, 0.3599], ["Al", 0.7007, 0.8031, 0.9602], ["O", 0.8086, 0.9217, 0.9705], ["Al", 0.4962, 0.238, 0.7413], ["O", 0.1337, 0.6359, 0.2125], ["O", 0.2395, 0.2401, 0.1206], ["Al", 0.6008, 0.6459, 0.4612], ["O", 0.0785, 0.4811, 0.6163], ["O", 0.698, 0.2327, 0.5656], ["O", 0.8122, 0.8313, 0.3765], ["Al", 0.462, 0.972, 0.5907], ["O", 0.4979, 0.603, 0.7567], ["Al", 0.0828, 0.4968, 0.9059], ["O", 0.8066, 0.35, 0.326], ["O", 0.1487, 0.2085, 0.7596], ["Al", 0.1939, 0.5076, 0.2779], ["O", 0.3462, 0.89, 0.908], ["Al", 0.3854, 0.7377, 0.9711], ["O", 0.8668, 0.2019, 0.8773], ["O", 0.3375, 0.4803, 0.2201], ["O", 0.3348, 0.9986, 0.4882], ["O", 0.6404, 0.1914, 0.7897], ["O", 0.91, 0.8511, 0.6193], ["O", 0.9616, 0.6084, 0.929], ["O", 0.484, 0.1134, 0.6498], ["Al", 0.8065, 0.7579, 0.6694], ["Al", 0.5563, 0.7457, 0.7724], ["Al", 0.4506, 0.5115, 0.1159], ["Al", 0.9025, 0.4687, 0.2832], ["O", 0.7147, 0.7594, 0.8003], ["Al", 0.3102, 0.8292, 0.7428], ["O", 0.05, 0.4186, 0.2707], ["O", 0.2224, 0.0925, 0.9454], ["Al", 0.4874, 0.5132, 0.6226], ["O", 0.0722, 0.2673, 0.9659], ["O", 0.6096, 0.9815, 0.541], ["O", 0.5306, 0.366, 0.6665], ["Al", 0.6487, 0.6332, 0.1765], ["Al", 0.0057, 0.6349, 0.1003], ["O", 0.2919, 0.6968, 0.8236], ["O", 0.2534, 0.7811, 0.5782], ["Al", 0.0958, 0.0051, 0.2842], ["O", 0.8626, 0.0678, 0.4693], ["O", 0.6137, 0.4814, 0.1466]]}, "run_times": ["r²SCAN and HSE06 on the channel in our DFT code, 2 runs (3 to 12 atoms): 8 to 30 s each on 16 vCPUs (AMD EPYC, Intel Xeon).", "melt and quench of the film with PET-MAD, 16 runs (142 atoms): 1,057 to 2,315 s each on 4 vCPUs (AMD EPYC, Intel Xeon).", "relaxation of the sheet on the film with PET-MAD and D3, 16 runs (178 atoms): 327 to 498 s each on 4 vCPUs (Intel Xeon).", "r²SCAN+rVV10 relaxation of the stack in our DFT code, 16 runs (178 atoms): 44 to 148 s each on 16 vCPUs (AMD EPYC, Intel Xeon).", "melt, quench and vibrations of the glass with PET-MAD, on its energy's gradient, 6 runs (120 atoms): 5,559 to 5,728 s each on 4 vCPUs (AMD EPYC).", "r²SCAN relaxation of the glass in our DFT code, 6 runs (120 atoms): 136 to 316 s each on 16 vCPUs (AMD EPYC, Intel Xeon).", "levels of the glass in our DFT code, once with HSE06 and twice with dielectric-dependent PBE0, 6 runs (120 atoms): 265 to 451 s each on 16 vCPUs (AMD EPYC, Intel Xeon)."]}